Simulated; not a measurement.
{"formula": "Y3CmS6", "space_group": "P2_1/m", "property": "refractive index and optical absorption", "method": {"name": "r²SCAN by independent particles, moved to HSE06's gap, without excitons, local fields, phonons or spin–orbit coupling", "program": "dft", "known_error": "We have no test on magnets, and in our tests on 54 other crystals with direct gaps over 1.2 eV, it missed the refractive index measured below the gap by 3% on average."}, "notes": ["In a magnet one shift for all transitions is crude, and those within an ion's own shell, which colour many such crystals, are missing. If p, d or f levels of Cm form a band edge, spin–orbit coupling mixes them, which can brighten a weak or forbidden transition, though not one that parity forbids. r²SCAN misplaces the f levels of Cm, so the transitions from or to them are unreliable.", "The onsets share the error of HSE06's gap. We have no test on such magnets, and in our tests on four magnetic dioxides of actinides HSE06 missed the measured gap by 0.3 eV on average.", "The remaining notes are on the crystal's structure and ground state.", "Nearly all the compounds of Cm from which the hull is built are copies of like elements' compounds, so a missing competing phase is likelier than usual.", "The gap in r²SCAN is typically 20 to 30% too narrow, by our tests.", "r²SCAN can choose the wrong magnetic order, or give one to a crystal that really has none."], "caution": "Some of these results are doubtful; see the notes after them.", "values": {"refractive_index_at_long_wavelengths": 2.51, "electronic_permittivity": 6.3, "refractive_index_at_589_nm": 2.69, "refractive_index_at_589_nm_by_polarisation": {"at 4° from a": 2.67, "along b": 2.7, "nearly perpendicular to the ab plane": 2.7}, "birefringence_at_long_wavelengths": 0.027, "birefringence_at_589_nm": 0.033, "abbe_number": null, "onset_of_direct_absorption_at_1_per_μm_eV": 2.55, "onset_above_band_gap_eV": 0.59, "onset_of_direct_absorption_at_10_per_μm_eV": 3.4, "direct_absorption_at_589_nm_per_μm": 0.04, "efficiency_of_an_ideal_solar_cell_0.5_μm_thick_by_direct_absorption_percent": 9.7}, "structure": {"cell": {"a": 11.057, "b": 3.974, "c": 11.326, "beta": 108.68}, "sites": [["Y", "2e", 0.0634, 0.25, 0.1679], ["Y", "2e", 0.3387, 0.25, 0.9148], ["Y", "2e", 0.8186, 0.25, 0.4972], ["Cm", "2e", 0.4533, 0.25, 0.3077], ["S", "2e", 0.0229, 0.25, 0.388], ["S", "2e", 0.1032, 0.25, 0.9388], ["S", "2e", 0.3866, 0.25, 0.5375], ["S", "2e", 0.5818, 0.25, 0.904], ["S", "2e", 0.6933, 0.25, 0.2491], ["S", "2e", 0.7597, 0.25, 0.7254]], "relaxed_in": "r²SCAN", "starting_structure": "a guess, made by putting other elements into another crystal's structure, with its cell estimated from like compounds, by learned potentials and a fit to DFT's volumes"}, "ground_state": {"method": "r²SCAN", "program": "dft", "energy_above_hull_meV_per_atom": 0, "magnetic_order": "antiferromagnetic"}, "notes_on_the_results": {"notes": ["Every transition is moved up by 0.47 eV, which makes the least direct gap 1.96 eV, as in HSE06. That is also its band gap.", "The transition across r²SCAN's least direct gap, at Γ, is weak: its Kane energy 2|p|²/m is 0.01 eV, as a mean over polarisations. The first transition at that point whose mean Kane energy is 1 eV or more lies 1.44 eV higher.", "Direct absorption that is under 1 per μm, but can still matter in a thick piece, begins at the least direct gap of 1.96 eV.", "The polarisations' onsets lie close together: their spread, from where one reaches 1 per μm to where all do, is 0.07 eV.", "Up to 9 eV, the mean ε₂, smoothed by 0.1 eV, has a peak of 8.9 at 6.4 eV.", "Light of 589 nm lies above the direct gap, so the index there is the real part of a complex one, which we haven't tested and which can change fast with the wavelength. The mean index rises by 0.1877 from 656 to 486 nm, for an Abbe number of 9.0, which doesn't count, since the crystal absorbs at or near those wavelengths.", "Sunlight (AM1.5G) offers 15.5 mA/cm² above the band gap of 1.96 eV, of which a film 500 nm thick on a mirror, with no reflection at its front, absorbs 6.5. With only the radiative loss of a perfect absorber with that gap, a film's efficiency would be 9.7%."]}, "run_times": {"this_property": ["HSE06 single point with band energies (20 atoms, 18 k-points, bands at 3 k-points, spin-polarised): 8.8 min on 16 vCPUs (Intel Xeon).", "PBEsol+U single point (20 atoms, 8 k-points, spin-polarised): 28 s on 4 vCPUs (Intel Xeon).", "HSE06 single point (20 atoms, 18 k-points, spin-polarised): 3.0 min on 16 vCPUs (AMD EPYC).", "r²SCAN single point with independent-particle optics, 2 runs (20 atoms, 90 k-points, spin-polarised): 2.4 min (1 k-point for the optics, 84 empty bands) and 41 min (141 empty bands, k·p interpolation between the k-points) on 16 vCPUs (Intel Xeon).", "Together these used 15 vCPU-hours."]}}